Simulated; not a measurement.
{"formula": "BaSe", "space_group": "Fm-3m", "property": "surface energy and band edges", "of": {"face": "(1 0 0)", "termination": "BaSe, with BaSe at 3.30 Å beneath it as cut"}, "method": {"name": "r²SCAN+rVV10 on a slab, with HSE06 for the band edges that are marked so", "program": "dft", "known_error": "In our tests on ten faces, ionisation energies were on average 0.4 eV off in HSE06 and 0.8 in r²SCAN, and up to 1.1 and 1.7 too low (MgO), and seven faces' affinities 0.3 and 0.4 eV off on average, and up to 0.9 and 1.2; the surface energy is untested."}, "notes": ["The band edges are the crystal's own, and leave out the face's states in the gap.", "The cut breaks 9.2 Ba–Se (3.30 Å) bonds per nm², for the two new faces together.", "The slab is bare and stoichiometric. A learned potential (PET-OMat) chose its cut and starting positions, from which r²SCAN+rVV10 relaxed it, with its middle held. A reconstruction may have been missed.", "The remaining notes are on the crystal's structure and ground state.", "The gap in r²SCAN+rVV10 is typically 20 to 30% too narrow, by our tests."], "values": {"surface_energy_J_per_m2": 0.44, "ionisation_energy_eV": 4.62, "electron_affinity_eV": 2.32, "ionisation_energy_hse06_eV": 4.9, "electron_affinity_hse06_eV": 2.09, "gap_at_face_eV": 2.16, "filled_surface_states_above_valence_top_eV": 0.15, "tensile_surface_stress_averaged_over_directions_N_per_m": 0.6, "outer_atoms_move_out_from_slab_middle_A": {"Ba": -0.06, "Se": -0.03}}, "measured": ["Measured on BaSe (cubic, Fm-3m): electron affinity 0.95 eV (298 K).", "Measured on BaSe (cubic, Fm-3m): ionisation energy 4.7 eV (298 K, photoelectric threshold)."], "structure": {"cell": {"a": 6.609}, "sites": [["Ba", "4a", 0, 0, 0], ["Se", "4b", 0.5, 0.5, 0.5]], "relaxed_in": "r²SCAN+rVV10", "starting_structure": "a measured one from the Crystallography Open Database", "slab": {"atoms": 14, "thickness_A": 23.1, "surface_cell": {"a": 4.67, "b": 4.67, "gamma": 90.0}}}, "ground_state": {"method": "r²SCAN+rVV10", "program": "dft", "energy_above_hull_meV_per_atom": 0, "magnetic_order": "none"}, "run_times": {"this_property": ["The learned potential PET-OMat, first guess at the structure, which DFT may not use (2 atoms): 13 s on 4 vCPUs (AMD EPYC).", "The learned potential PET-OMat, screening and relaxations of candidate slabs, 3 runs (at most 128 atoms): from 27 s (1 face) to 45 s (8 faces) on 16 vCPUs (AMD EPYC), summing to 1.7 min.", "r²SCAN+rVV10 relaxation in a fixed cell (10 atoms, 16 k-points, cell with vacuum, 4 steps): 18 s on 4 vCPUs (AMD EPYC).", "r²SCAN+rVV10 relaxation in a fixed cell, 9 runs (cell with vacuum): from 9 s (14 atoms, 16 k-points, 2 steps) to 72 s (60 atoms, 6 k-points, 4 steps) on 16 vCPUs (AMD EPYC), summing to 4.6 min.", "r²SCAN+rVV10 single point, 13 runs: from 6 s (2 atoms, 200 k-points) to 38 s (28 atoms, 4 k-points, cell with vacuum) on 4 vCPUs (AMD EPYC), summing to 3.6 min.", "r²SCAN+rVV10 single point, 7 runs (cell with vacuum): from 13 s (44 atoms, 2 k-points) to 60 s (60 atoms, 8 k-points) on 16 vCPUs (AMD EPYC), summing to 3.4 min.", "r²SCAN+rVV10 single point with band energies, 5 runs (cell with vacuum): from 18 s (14 atoms, 25 k-points, bands at 17 k-points) to 2.2 min (60 atoms, 8 k-points, bands at 14 k-points) on 16 vCPUs (AMD EPYC), summing to 4.4 min.", "r²SCAN+rVV10 single point with band energies (2 atoms, 5×5×5 k-mesh, bands at 1 k-point): 5 s on 4 vCPUs (AMD EPYC).", "HSE06 single point with band energies (2 atoms, 5×5×5 k-mesh, bands at 2 k-points): 8 s on 16 vCPUs (Intel Xeon).", "HSE06 single point, 4 runs (cell with vacuum): from 34 s (10 atoms, 9 k-points) to 11 min (28 atoms, 4 k-points) on 16 vCPUs (AMD EPYC), summing to 20 min.", "HSE06 single point (44 atoms, 2 k-points, cell with vacuum): 14 min on 32 vCPUs (AMD EPYC).", "Together these used 17 vCPU-hours.", "These runs were for 5 cuts of its faces together."]}}